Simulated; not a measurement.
{"reaction": "[PtCl₃(H₂O)]⁻ ⇌ [PtCl₃(OH)]²⁻ + H⁺", "what": "Loss of a proton from Pt(II) with 3 × chloride, at a net charge of −1", "ligand": {"name": "chloride", "as_a_neutral_molecule": "HCl", "SMILES_without_its_movable_protons,_and_with_its_donors_numbered": "[Cl-:1]"}, "about": "An equilibrium in water at 25 °C and infinite dilution, of the sort that decides what wet etches, cleans and polishes dissolve and keep in solution. A complex here has one central atom, and is given in its lowest form found, with whatever number of bound waters that has. Ions and ligands are crossed to fill series, so many of these species would really precipitate, polymerise or react further, or form too slowly to be seen, and none of that is considered.", "series": ["Loss of a proton from M(II) with 3 × chloride, at a net charge of −1", "Loss of a proton from Pt(II) with 3 × L, at a net charge of −1", "Loss of a proton from Pt(II) with n × chloride, at a net charge of +2 − n", "Loss of a proton from Pt(II) with 3 × chloride, at a net charge of q"], "method": {"solvent": "There are two models of the water, both inside a continuum. The fuller one gives each solute 12 explicit outer waters, beyond any that are bound to its centre. The other has no outer waters. The continuum has no hydrogen bonds, and hydrates small or highly charged ions too weakly, so without outer waters a reaction that neutralises charge is often too favourable by many powers of ten.", "structures": "The learned potential OrbMol-v2, with a cheap continuum and corrections from DFT, searched the number of bound waters, the donors, the protons' places, the shape and the conformation. The lowest forms were then relaxed in B3LYP-D4 by PySCF, in C-PCM water with SMD's radii, with def2-SVP on H to F, def2-TZVP on heavier atoms (less the main groups' f functions), and diffuse functions on N, chalcogens and halogens. They were ranked by their free energy in ωB97M-V, the main method, less 8 kJ/mol for each bound water, which is our estimate of its gain from outer waters. The lowest was given outer waters, as were any close second and any likely form with one or two more bound waters, which may last only among outer ones. The lowest of those was then taken, by that method and the potential's vibrations, or by DFT's own where those were in doubt. It's used in every method. The model with no outer waters uses the form from which that cluster was begun, which needn't be its own lowest. Except under its clusters, a species is described below as it is with no outer waters.", "outer_waters": "The learned potential searched about 250 arrangements of the outer waters on that form, and B3LYP-D4 relaxed the whole of the likeliest cluster in which the solute keeps its protons and ligands. Its vibrations are from one-sided differences of DFT's forces, less the potential's estimate of their anharmonic error. A solute X has the chemical potential of X(H₂O)₁₂, less that of (H₂O)₁₂ at a twelfth of the liquid's concentration. One minimum so stands for the liquid's many arrangements. Bound waters may come off as it relaxes, which leaves more than 12 outer ones, and those further ones are subtracted at water's own chemical potential. The solute's conformation isn't searched again among the waters, so it may keep an inner hydrogen bond that they would really open. A free ligand, or an ion with only water's ligands, usually has the mean of two or three independent searches. Any CCSD(T) value with outer waters is ωB97M-V's, plus what CCSD(T) changes in the reaction without them, in which each proton is for this counted as H₃O⁺ less H₂O. There is none if a species has another form among the waters.", "free_energies": "All methods share the terms for nuclear motion: a rigid rotor with B3LYP-D4's unscaled harmonic vibrations, from differences of its forces, with Grimme's free-rotor entropy for modes under about 100 cm⁻¹. Small imaginary wavenumbers, which waters' nearly free turns often give, count as real. The terms include the spin's multiplicity and the symmetry number, which for a complex and its clusters is that of its donors on the nearest ideal polyhedron, halved if it's chiral and its ligand isn't. A linear complex has the whole molecule's, if that is larger. Other forms, conformers and orbital degeneracy aren't counted. Solutes are at 1 mol/L, and water is the pure liquid.", "stand_ins": "So it searched again, with a closed-shell element standing in for the centre, for the forms and outer waters of [PtCl₃(H₂O)]⁻, and for the forms and outer waters of [PtCl₃(OH)]²⁻. DFT relaxed both results with the real element, and the second was taken if it was clearly lower or a new form.", "energies": "Final energies are single points by PySCF, in the def2-TZVPD basis with density fitting, in SMD's continuum of water at 25 °C, with SMD18's radii for Br and I and at least 2 Å for each metal. Elements past Kr have def2's scalar-relativistic core potentials, and there is no other relativity, no spin–orbit coupling and no counterpoise correction. The second continuum is C-PCM, with 1.2 times the van der Waals radii (1.32 Å for H, and at least 2.4 Å for metals) and no surface tensions. The values in a vacuum are on the same structures. There most ions with two or more negative charges don't bind their last electrons, which only the basis holds in. CCSD(T) is a composite estimate of its basis limit in a vacuum, with ωB97M-V's solvation energy added: Hartree–Fock in quadruple zeta, MP2's correlation extrapolated from triple and quadruple zeta (both by PySCF), and Psi4's DLPNO-CCSD(T) less its local MP2 in triple zeta, with its normal cut-offs, but for a tight one on pairs and looser ones on triples. The bases are jun-cc-pV(n+d)Z for H, B to F and Al to Cl, cc-pwCVnZ for the d block, and aug-cc-pwCVnZ less its highest diffuse shell for the heavier p block, with core potentials from Cu on. The d block's outer cores and the heavier p block's d shells are correlated, and other cores are frozen. On 14 small reactions of ours, the local approximation was 0.014 eV (0.6% of their mean size) from canonical CCSD(T) on average, and at most 0.04 eV (3%), and bound every complex a little too weakly.", "water": "With outer waters, a water molecule's chemical potential is the step from (H₂O)₁₂ to (H₂O)₁₃, by the means of about 16 searches of each. Without them, it's that of one molecule in the continuum, at 55.34 mol/L.", "protons": "With outer waters, the proton's chemical potential is calculated, as the step from (H₂O)₁₂ to H⁺(H₂O)₁₂. Without them it isn't calculated: its hydration free energy is −1112.5 kJ/mol, which Tissandier and colleagues derived from measurements (as given by Kelly, Cramer and Truhlar, J. Phys. Chem. B 111, 408).", "properties": "Charges, spins and Wiberg's bond orders are of ωB97M-V's orbitals in SMD, in intrinsic atomic orbitals that are built on the free atoms' Hartree–Fock orbitals. The frontier levels are that calculation's too, where the lowest empty one is often a diffuse state, and the dipole is about the centre of mass.", "tests": "Of 464 species that were searched again with twice the starts, 13 came out over 14 kJ/mol lower with outer waters, which is 2.5 powers of ten in a constant, and 13 as much higher. The largest fall was 25 kJ/mol. Of 925 searches of outer waters on ions that had several, 1 ended over 25 kJ/mol above their middle one, or the lower of two. Such a stray is left out, but wouldn't be noticed in a complex with a ligand, which nearly always has only one. In 189 reactions with no outer waters, ωB97M-V/def2-QZVPPD was 2.9 kJ/mol from the main method on average (4.2% of their free energies' mean size). In 189 reactions with no outer waters, ωB97M-V by Psi4 was 0.9 kJ/mol from the main method on average (1.3% of their free energies' mean size).", "runs": "The runs below include those on rival forms, whose warnings needn't apply to the forms that are used."}, "results": [{"model": "with 12 outer waters", "equation": "[PtCl₃(H₂O)]⁻ ⇌ [PtCl₃(OH)]²⁻ + H⁺", "known_error": "Against 183 pKa values of complexes and oxoacids that were measured, or follow from measured constants, ωB97M-V's values with 12 outer waters were 1.6 powers of ten off on average (26% of their mean size), with a mean error of −0.3. The other methods' average misses were: PBE0-D3(BJ) 2.2, r²SCAN-D4 2.6, CCSD(T) 2.1 (on 81). Between like-charged cases that differ only in the ion or the ligand, the 1548 changes were off by 55% of their measured mean size, and 90% of the 1221 of a power of ten or more had the right sign. Within one oxidation state, the 563 changes were off by 80% of their measured mean size, and 85% of the 362 of a power of ten or more had the right sign. The check of ωB97M-V, whose marks were 2 powers of ten, 50% and 85%, was missed. For the 29 with this case's charges, the mean error was +0.0, with a standard deviation of 1.6. For the 4 with this ligand, the mean error was +0.8. Too few have this ion to give an error for those.", "scatter": "Independent searches of one solute's outer waters scatter by about 6 kJ/mol, which here is a standard deviation of about 1.4 in the value.", "pKa": {"ωB97M-V": 9.6, "PBE0-D3(BJ)": 7.3, "r²SCAN-D4": 7.5, "CCSD(T)": 10.4}, "agreement": "The 4 methods agree in sign, and span 3.1, or 32% of ωB97M-V's value. They share the structures and the model of the water, whose errors aren't in that spread."}, {"model": "with no outer waters", "equation": "[PtCl₃(H₂O)]⁻ ⇌ [PtCl₃(OH)]²⁻ + H⁺", "known_error": "Against 184 pKa values of complexes and oxoacids that were measured, or follow from measured constants, ωB97M-V's values with no outer waters were 3.7 powers of ten off on average (61% of their mean size), with a mean error of −1.6. The other methods' average misses were: PBE0-D3(BJ) 3.7, r²SCAN-D4 3.6, LC-ωPBE-D3(BJ) 3.8, CCSD(T) 4.3 (on 98). Between like-charged cases that differ only in the ion or the ligand, the 1583 changes were off by 91% of their measured mean size, and 87% of the 1256 of a power of ten or more had the right sign. Within one oxidation state, the 564 changes were off by 118% of their measured mean size, and 85% of the 363 of a power of ten or more had the right sign. The check of ωB97M-V, whose marks were 2 powers of ten, 50% and 85%, was missed. For the 29 with this case's charges, the mean error was +2.8, with a standard deviation of 2.9. For the 4 with this ligand, the mean error was −2.4. Too few have this ion to give an error for those.", "pKa": {"ωB97M-V": 8.3, "PBE0-D3(BJ)": 10.8, "r²SCAN-D4": 9.1, "LC-ωPBE-D3(BJ)": 11.2, "CCSD(T)": 10.7}, "agreement": "The 5 methods agree in sign, and span 2.9, or 35% of ωB97M-V's value. They share the structures and the model of the water, whose errors aren't in that spread.", "in_another_continuum": {"ωB97M-V in C-PCM": 8.1}}], "free_energy's_parts_kJ_per_mol": {"ωB97M-V energy in a vacuum": 1729.3, "ωB97M-V SMD solvation": -520.4, "the protons' cited hydration": -1112.5, "B3LYP-D4 nuclear motion, with spin and symmetry": -49.2, "total with no outer waters": 47.1, "ωB97M-V change to the model with outer waters": 7.4, "total with 12 outer waters": 54.5}, "species": [{"species": "[PtCl₃(H₂O)]⁻", "spin": "singlet", "spins_tried": ["singlet"], "coordination_number": 4, "shape": "square planar", "opposite_each_other": ["Cl and Cl", "Cl and H₂O"], "bonds_to_the_centre": [{"donor": "Cl", "B3LYP-D4_lengths_Å": [2.302, 2.347, 2.347], "ωB97M-V_bond_orders": [0.58, 0.46, 0.46]}, {"donor": "H₂O", "B3LYP-D4_lengths_Å": [2.117], "ωB97M-V_bond_orders": [0.27]}], "ωB97M-V_charges_e": {"Pt": 0.62, "Cl, on average": -0.6, "H₂O": 0.18}, "most_positive_proton": {"on": "O", "ωB97M-V_charge_e": 0.44, "B3LYP-D4_bond_length_Å": 0.975}, "ωB97M-V_levels_eV": {"highest filled": -8.67, "lowest empty": 0.276}, "ωB97M-V_dipole_D": 9.06, "ωB97M-V_SMD_solvation_energy_kJ_per_mol": -247.2, "CCSD_T1_diagnostic": 0.0166, "B3LYP-D4_zero_point_energy_kJ_per_mol": 75.1, "symmetry_number": 2, "searched": {"relaxations by the learned potential": 704, "constitutions ranked by DFT": 15, "forms that DFT began to relax": 8}, "B3LYP-D4_harmonic_wavenumbers_cm⁻¹": "72 99 143 147 149 200 303 305 334 396 606 751 1575 3699 3773", "B3LYP-D4_atoms_Å": "Pt 0.000 0.000 0.000; Cl -0.354 -0.944 2.119; Cl -1.419 -1.500 -1.019; Cl 0.500 1.065 -2.030; O 1.265 1.410 0.945; H 1.987 1.699 0.358; H 1.694 1.035 1.737", "its_clusters_with_outer_waters": [{"hydrogen_bonds_given_to_the_outer_waters": 2, "hydrogen_bonds_taken_from_them": 7, "ωB97M-V_charge_on_them_e": -0.11, "B3LYP-D4_bonds_to_the_centre_Å": {"Cl": [2.316, 2.348, 2.358], "H₂O": [2.085]}, "ωB97M-V_chemical_potential_less_that_with_no_outer_waters_kJ_per_mol": -21.2}], "the_first_cluster's_B3LYP-D4_atoms_Å": "Pt 0.000 0.000 0.000; Cl -2.349 -0.205 0.003; Cl 0.211 -2.099 -0.956; Cl 2.333 0.260 0.036; O -0.207 1.942 0.730; H 0.645 2.450 0.876; H -0.738 2.017 1.579; O -3.578 2.715 0.885; H -3.245 1.883 0.494; H -3.260 3.405 0.282; O -0.981 3.134 -1.741; H -0.886 2.795 -0.829; H -1.492 2.435 -2.213; O 0.240 -1.446 3.247; H 0.237 -1.600 2.287; H 0.876 -0.694 3.354; O 2.527 4.641 -1.230; H 1.954 5.378 -1.493; H 2.240 3.882 -1.791; O -2.286 -0.366 3.349; H -2.561 -0.508 2.425; H -1.383 -0.772 3.383; O 1.953 3.445 1.148; H 2.711 2.844 1.225; H 2.133 3.968 0.324; O -1.693 2.259 2.897; H -2.449 2.574 2.353; H -1.930 1.331 3.158; O 0.335 -0.039 -3.644; H 0.403 -0.683 -2.914; H 0.840 0.739 -3.327; O 1.553 2.318 -2.459; H 0.637 2.613 -2.218; H 1.835 1.762 -1.708; O -2.197 0.990 -3.065; H -2.434 0.509 -2.251; H -1.339 0.584 -3.335; O 0.848 3.108 3.750; H -0.087 2.908 3.534; H 1.212 3.466 2.917; O 2.049 0.618 3.352; H 1.618 1.490 3.523; H 2.241 0.619 2.396"}, {"species": "[PtCl₃(OH)]²⁻", "spin": "singlet", "spins_tried": ["singlet"], "coordination_number": 4, "shape": "square planar", "opposite_each_other": ["Cl and Cl", "Cl and OH"], "bonds_to_the_centre": [{"donor": "Cl", "B3LYP-D4_lengths_Å": [2.356, 2.36, 2.373], "ωB97M-V_bond_orders": [0.44, 0.45, 0.43]}, {"donor": "OH", "B3LYP-D4_lengths_Å": [2.036], "ωB97M-V_bond_orders": [0.45]}], "ωB97M-V_charges_e": {"Pt": 0.6, "Cl, on average": -0.65, "OH": -0.66}, "most_positive_proton": {"on": "O", "ωB97M-V_charge_e": 0.36, "B3LYP-D4_bond_length_Å": 0.97}, "ωB97M-V_levels_eV": {"highest filled": -8.06, "lowest empty": 0.866}, "ωB97M-V_dipole_D": 1.88, "ωB97M-V_SMD_solvation_energy_kJ_per_mol": -767.6, "CCSD_T1_diagnostic": 0.0173, "B3LYP-D4_zero_point_energy_kJ_per_mol": 42.5, "symmetry_number": 2, "searched": {"relaxations by the learned potential": 352, "constitutions ranked by DFT": 4, "forms that DFT began to relax": 7}, "B3LYP-D4_harmonic_wavenumbers_cm⁻¹": "97 142 148 159 222 283 287 290 295 500 925 3757", "B3LYP-D4_atoms_Å": "Pt 0.000 0.000 0.000; Cl -0.631 2.162 -0.749; Cl 1.455 -0.318 -1.826; Cl -1.420 0.184 1.876; O 0.539 -1.854 0.646; H 1.170 -2.169 -0.019", "its_clusters_with_outer_waters": [{"hydrogen_bonds_given_to_the_outer_waters": 0, "hydrogen_bonds_taken_from_them": 6, "ωB97M-V_charge_on_them_e": -0.43, "B3LYP-D4_bonds_to_the_centre_Å": {"Cl": [2.345, 2.358, 2.363], "OH": [2.041]}, "ωB97M-V_chemical_potential_less_that_with_no_outer_waters_kJ_per_mol": -20.9}], "the_first_cluster's_B3LYP-D4_atoms_Å": "Pt 0.000 0.000 0.000; Cl 0.878 1.967 -0.958; Cl -1.575 -0.230 -1.722; Cl 1.520 0.199 1.798; O -0.761 -1.720 0.794; H -1.316 -2.096 0.092; O -4.744 -0.233 1.554; H -5.351 0.187 2.182; H -4.283 0.520 1.098; O 1.985 -2.311 3.812; H 1.277 -2.124 4.476; H 1.952 -1.537 3.216; O 0.676 -3.752 1.802; H 0.171 -2.991 1.399; H 1.181 -3.335 2.537; O -1.033 -5.316 3.193; H -0.419 -4.771 2.627; H -1.671 -5.703 2.574; O -0.881 0.514 3.936; H -1.532 -0.116 3.527; H -0.106 0.460 3.340; O -2.137 -3.232 4.659; H -1.780 -4.008 4.165; H -2.367 -2.579 3.954; O 0.396 3.890 1.509; H 0.597 3.317 0.735; H 0.226 4.765 1.129; O -2.490 -1.299 2.753; H -3.324 -0.952 2.357; H -1.862 -1.461 1.985; O -1.927 2.721 2.472; H -1.110 3.168 2.147; H -1.596 1.990 3.038; O -3.311 1.730 0.332; H -2.704 1.221 -0.237; H -2.752 2.074 1.076; O -0.079 -1.668 5.555; H -0.806 -2.294 5.297; H -0.330 -0.824 5.116; O 0.275 -1.418 8.270; H 1.153 -1.787 8.445; H 0.154 -1.513 7.294"}], "run_times": ["a search by a learned potential (OrbMol-v2, with a cheap continuum), with single points by B3LYP-D4 in C-PCM water in PySCF, 2 runs (3 to 10 atoms): 18 to 64 s each on 8 vCPUs (AMD EPYC).", "relaxation of the likeliest forms by B3LYP-D4 in C-PCM water, in PySCF, 4 runs (3 to 7 atoms): 17 to 169 s each on 4 vCPUs (AMD EPYC, Intel Xeon).", "a search by a learned potential (OrbMol-v2, with a cheap continuum), with single points and forces by B3LYP-D4 in C-PCM water in PySCF, 2 runs (9 to 10 atoms): 83 to 108 s each on 8 vCPUs (AMD EPYC).", "a search by a learned potential (OrbMol-v2, with a cheap continuum and a closed-shell stand-in for the centre), with single points by B3LYP-D4 in C-PCM water in PySCF (10 atoms): 81 s on 8 vCPUs (AMD EPYC).", "a search by a learned potential (OrbMol-v2, with a cheap continuum and a closed-shell stand-in for the centre), with single points and forces by B3LYP-D4 in C-PCM water in PySCF, 2 runs (6 to 10 atoms): 54 to 116 s each on 8 vCPUs (AMD EPYC).", "relaxation of the likeliest forms by B3LYP-D4 in C-PCM water, in PySCF, 2 runs (9 to 10 atoms): 93 to 189 s each on 8 vCPUs (AMD EPYC, Intel Xeon).", "vibrations by B3LYP-D4 in C-PCM water, in PySCF, 3 runs (3 to 7 atoms): 5 to 142 s each on 4 vCPUs (AMD EPYC, Intel Xeon).", "def2-TZVPD single points in PySCF, in four functionals in SMD water, and in ωB97M-V also in C-PCM and a vacuum, 5 runs (3 to 7 atoms): 11 to 268 s each on 4 vCPUs (AMD EPYC, Intel Xeon).", "a search of outer waters by a learned potential (OrbMol-v2, with a cheap continuum), 2 runs (42 to 43 atoms): 380 to 531 s each on 32 vCPUs (AMD EPYC, Intel Xeon).", "relaxation with outer waters by B3LYP-D4 in C-PCM water, in PySCF, 4 runs (42 to 43 atoms): 502 to 1,411 s each on 16 vCPUs (AMD EPYC, Intel Xeon).", "a search of outer waters by a learned potential (OrbMol-v2, with a cheap continuum), with a closed-shell stand-in for the centre, 2 runs (42 to 43 atoms): 669 to 798 s each on 32 vCPUs (AMD EPYC).", "vibrations with outer waters by B3LYP-D4 in C-PCM water, in PySCF, 3 runs (42 to 43 atoms): 1,177 to 6,491 s each on 32 vCPUs (AMD EPYC, Intel Xeon).", "def2-TZVPD single points in PySCF, in three functionals in SMD water, 2 runs (42 to 43 atoms): 957 to 1,018 s each on 16 vCPUs (AMD EPYC)."]}